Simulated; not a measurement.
{"formula": "TlPa2Cl8", "space_group": "P-1", "property": "magnetic ground state among collinear orders", "method": {"name": "r²SCAN+rVV10", "program": "dft", "known_error": "On compounds of Ce, Yb and the actinides in our tests, it told rightly whether a magnet has a net moment or is an antiferromagnet in 29 of 41, and gave moments to 30 of 43 that have no magnetic order. Its competing phases and elements may have used any of our builds. Put on one zero, their energies agreed within 0.13 meV per atom in nine of ten, but about one magnetic run in fifty ended in another state."}, "notes": ["The moments are spins alone, and a site's is that within a sphere whose radius is about 0.4 of its atom's shortest bond.", "The values with spin–orbit coupling rest on a further run, with no atom moved and the spins started along c. All the others leave it out.", "The polarisation is averaged over about 0.1 eV.", "Few compounds of Pa have been made, so a missing competing phase is likelier than usual.", "A partly filled 5f shell has several states in r²SCAN, and a calculation can end in one that is up to 0.1 eV per atom above the lowest, with another gap and another ranking of the magnetic orders. An order of the 5f electrons can distort a crystal far more here than it really does: in our tests it strained a cubic one by 3.5%.", "The moments on protactinium are the spins alone, without the orbital moment, which opposes the spin and is usually as large or larger. The real moments on protactinium, and their order, may be quite different, or they may vanish.", "r²SCAN+rVV10 can give a metal moments that are too large, or that the real one lacks, and can choose the wrong order."], "caution": "Some of these results are doubtful; see the notes after them.", "values": {"magnetic_order": "ferromagnetic", "kind_of_order_is_decided_in_this_method": false, "net_moment_μB_per_formula_unit": 3.0, "magnetisation_T": 0.12, "site_moments_μB": {"Pa": 1.33}, "spin_polarisation_at_fermi_level_percent": 100, "whole_band_gap_of_the_insulating_spin_eV": 4.54, "with_spin_orbit": {"sizes_of_spin_moments_μB": {"Pa": 1.23}, "net_spin_moment_μB_per_formula_unit": 2.8}, "without_it_on_the_same_k_points": {"sizes_of_spin_moments_μB": {"Pa": 1.33}, "net_spin_moment_μB_per_formula_unit": 3.0}, "list_of_orders_from_another_structure_or_filling": [{"order": "spins opposed in none of the Pa–Pa pairs at 4.57 Å, half at 4.62 Å and none at 5.43 Å", "energy_meV_per_magnetic_atom": -10.9}, {"order": "spins opposed in all of the Pa–Pa pairs at 4.57 Å, half at 4.62 Å and none at 5.43 Å", "energy_meV_per_magnetic_atom": -7.7}, {"order": "spins opposed in none of the Pa–Pa pairs at 4.57 Å, half at 4.62 Å and all at 5.43 Å", "energy_meV_per_magnetic_atom": -7.5}, {"order": "parallel spins", "energy_meV_per_magnetic_atom": 0}]}, "structure": {"cell": {"a": 5.468, "b": 7.193, "c": 7.939, "alpha": 111.03, "beta": 93.81, "gamma": 97.17}, "sites": [["Tl", "1a", 0, 0, 0], ["Pa", "2i", 0.4951, 0.3283, 0.6884], ["Cl", "2i", 0.009, 0.6983, 0.2203], ["Cl", "2i", 0.2178, 0.3746, 0.4046], ["Cl", "2i", 0.3462, 0.9282, 0.6397], ["Cl", "2i", 0.4692, 0.706, 0.9572]], "relaxed_in": "r²SCAN+rVV10", "starting_structure": "a calculated one from the Alexandria database"}, "ground_state": {"method": "r²SCAN+rVV10", "program": "dft", "energy_above_hull_meV_per_atom": 0}, "notes_on_the_results": {"notes": ["By their coarse meshes of k-points, the list's energies can be several meV off.", "The runs in the list of orders had another structure, spin state or filling of the orbitals than the ground state, so their energies don't measure the coupling of its spins.", "The crystal's relaxation began in space group C2/m with 11 atoms in the primitive cell, and didn't keep that symmetry.", "The magnetic order is undecided, since the lowest states are too close to rank with confidence. One of them has opposed spins and no net moment, and the values are for another. The pairs that Cl bridges at over 140° are Pa–Cl–Pa at 5.47 Å (147°).", "This is the lowest state found from 13 collinear starts. The list's distances and energies, per Pa, are from rougher runs with fewer k-points, on the structure to which parallel spins first relaxed. With the two compared states relaxed and with the full k-points, the best other state lies 2.2 meV per Pa higher. The list leaves out further states, from +2.3 up.", "Parallel spins gain 46 meV per Pa by a distortion that changes the crystal's symmetry, to which an opposed order led, and the comparison allows for that. Much of that gain may come from another filling of the f orbitals, and not from the atoms' moves.", "It is a half-metal, with its gap in the minority spin. r²SCAN puts the filled 5f levels of protactinium too high and the empty ones too low, which can close a gap, and then makes its magnetic order and spin polarisation unreliable. Such salts are usually insulators, so the real crystal may well have a gap."]}}